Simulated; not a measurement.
{"formula": "MgInAlS4", "space_group": "I-4", "property": "electronic permittivity and Born charges", "method": {"name": "HSE06 perturbation theory, with the ions held, on the structure from r²SCAN", "program": "dft", "known_error": "In our tests of HSE06 on 19 crystals without moments, the electronic permittivity was typically 2% from the measured one, and at worst 35% too low."}, "notes": ["The indices and the reflectance, at normal incidence, hold well below the gap and above the vibrations, and the polarisability is by Clausius and Mossotti's relation. A single permittivity is a mean over directions, and the single index and the reflectance follow from the mean electronic permittivity. The principal indices are listed lowest first, and the birefringence is their spread.", "Tensors have x along a and y in the plane of a and b, and a Born tensor is that of the atom at its site's listed position, with a row for each direction of the field.", "The structure's stability wasn't tested in HSE06.", "The remaining notes are on the crystal's structure and ground state.", "The gap in r²SCAN is typically 20 to 30% too narrow, by our tests."], "caution": "Some of these results are doubtful; see the notes after them.", "values": {"electronic_permittivity": 4.38, "refractive_index": 2.09, "principal_refractive_indices": [2.085, 2.085, 2.107], "birefringence": 0.021, "reflectance_below_the_gap": 0.125, "electronic_polarisability_Å3_per_formula_unit": 21.3, "electronic_permittivity_tensor": [[4.35, 0, 0], [0, 4.35, 0], [0, 0, 4.44]], "born_charges_e": [{"site": "Mg", "mean": 2.03, "tensor": [[2.17, -0.2, 0], [0.2, 2.17, 0], [0, 0, 1.74]]}, {"site": "In", "mean": 2.81, "tensor": [[2.8, 0.35, 0], [-0.35, 2.8, 0], [0, 0, 2.83]]}, {"site": "Al", "mean": 2.47, "tensor": [[2.31, -0.5, 0], [0.5, 2.31, 0], [0, 0, 2.79]]}, {"site": "S", "mean": -1.83, "tensor": [[-1.94, -0.15, 0.49], [-0.33, -1.7, -0.35], [0.56, -0.36, -1.84]]}]}, "structure": {"cell": {"a": 5.716, "c": 10.312}, "sites": [["Mg", "2a", 0, 0, 0], ["In", "2b", 0, 0, 0.5], ["Al", "2c", 0, 0.5, 0.25], ["S", "8g", 0.2371, 0.2599, 0.1368]], "relaxed_in": "r²SCAN", "starting_structure": "a calculated one, made by putting other elements into a structure from the Materials Project or the Crystallography Open Database and relaxing it with the learned potential PET-OMat"}, "ground_state": {"method": "r²SCAN", "program": "dft", "energy_above_hull_meV_per_atom": 15, "magnetic_order": "none"}, "notes_on_the_results": {"notes": ["Those differ slightly, which adds to the error of any difference between the runs, and can by itself fail a check.", "The field's first k-mesh was too coarse, so HSE06's response is from a finer one."]}, "run_times": {"this_property": ["HSE06 single point (7 atoms, 16 k-points): 7 s on 16 vCPUs (AMD EPYC).", "HSE06 DFPT permittivity and Born charges with their ground state (7 atoms, 16 k-points): 2.2 min on 16 vCPUs (AMD EPYC).", "HSE06 DFPT permittivity and Born charges with their ground state (7 atoms, 4×4×4 k-mesh, further k-points of its own for the field's response): 33 s on 16 vCPUs (AMD EPYC).", "Together these used 46 vCPU-minutes."]}}